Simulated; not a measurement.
{"formula": "MoOCl4", "space_group": "P-1", "property": "spin–orbit splittings at the band edges", "method": {"name": "r²SCAN with spin–orbit coupling", "program": "our DFT code", "known_error": "In our tests on 11 semiconductors with no atom heavier than tellurium, r²SCAN's split-off energies were typically 5% under the measured ones (in Carrier and Wei, arXiv:cond-mat/0403409), while its gaps are usually too narrow, and its spin splittings have had only one test against measurement (Sakano et al., arXiv:1205.3005)."}, "notes": ["The bands, and so the gap, were made self-consistent with spin–orbit coupling, with no atom moved.", "The crystal has an inversion, which with time reversal keeps every level twofold, so no band's spins are split.", "Coordinates of k are in the reciprocal axes of the conventional cell.", "The remaining notes are on the crystal's structure and ground state.", "Another structure of this formula may hold other molecules, as an isomer does, and then isn't a form of the same compound."], "caution": "The crystal's structure or ground state is in some doubt; see the notes after the results.", "structure": {"cell": {"a": 6.105, "b": 7.2, "c": 6.905, "alpha": 103.86, "beta": 91.25, "gamma": 107.65}, "sites": [["Mo", "2i", 0.0749, 0.2235, 0.273], ["O", "2i", 0.0008, 0.278, 0.5033], ["Cl", "2i", 0.1753, 0.6722, 0.892], ["Cl", "2i", 0.1899, 0.1062, 0.8514], ["Cl", "2i", 0.3411, 0.0682, 0.3186], ["Cl", "2i", 0.366, 0.5072, 0.2682]], "relaxed_in": "r²SCAN+rVV10", "starting_structure": "a calculated one from the Materials Project"}, "values": {"r²SCAN_gap_without_the_coupling_eV": 1.57, "r²SCAN_gap_with_the_coupling_eV": 1.57, "valence_top_at": "zone-boundary point k = (0.5, 0, −0.5)", "conduction_bottom_at": "near k = (0.25, −0.08, 0)", "valence_spin_splitting_meV": 0, "valence_spin_splitting_coefficient_α_eV_Å": 0, "conduction_spin_splitting_meV": 0, "conduction_spin_splitting_coefficient_α_eV_Å": 0}, "ground_state": {"method": "r²SCAN+rVV10", "program": "our DFT code", "energy_above_hull_meV_per_atom": 16, "magnetic_order": "none"}, "repeats": [{"of": "a study of the band edges with spin–orbit coupling", "report": ["VASP calculated the crystal again in r²SCAN with spin–orbit coupling, self-consistently and with no atom moved. VASP's levels were taken at the k-points of our DFT code's edges. The bands without the coupling are our DFT code's.", "Band gap with the coupling: 1.58 eV, indirect, from the zone-boundary point k = (0.5, 0, −0.5) to a point near k = (0.25, −0.08, 0). At the conduction edge's k-point the direct gap is only 69 meV wider. Here k is in the reciprocal axes of the conventional cell.", "Without the coupling, neither edge is a threefold level that lies clear of the other bands, so no split-off energy is given.", "The crystal has an inversion, which with time reversal keeps every level twofold, so no band's spins are split."]}], "notes_on_the_results": {"notes": ["Without the coupling, neither edge is a threefold level that lies clear of the other bands, so no split-off energy is given.", "The remaining notes are on the crystal's structure and ground state.", "The crystal lies 16 meV per atom above another structure of this formula, one from our own calculations in space group I4.", "In our tests on crystals of molecules, so narrow a gap in r²SCAN+rVV10 was typically 25 to 40% narrower than HSE06's."]}, "run_times": {"this_property": ["Our DFT code, r²SCAN single point (12 atoms, 36 k-points): 12 s on 4 vCPUs (Intel Xeon).", "Our DFT code, r²SCAN single point (12 atoms, 150 k-points): 6 s on 16 vCPUs (AMD EPYC).", "Our DFT code, r²SCAN single point with band energies, 3 runs (12 atoms, 36 k-points): from 6 s (bands at 45 k-points) to 10 s (bands at 82 k-points) on 16 vCPUs (AMD EPYC), summing to 26 s.", "Our DFT code, r²SCAN+SOC single point with band energies (12 atoms, 36 k-points, with a search for the band edges over many further k-points): 9 s on 16 vCPUs (Intel Xeon).", "Together these used 12 vCPU-minutes."]}}